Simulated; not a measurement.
{"formula": "Zn2TeS", "space_group": "Cm", "property": "point defect", "of": {"defect": "N on Te's site", "site": ["Te", "2a", 0.4256, 0, 0.7915]}, "method": {"name": "HSE06 supercell at one k-point, with the atoms held where r²SCAN left them after a search in PBEsol, and corrected for its size", "program": "VASP 6.6.1, with our DFT code for the band gap and the permittivities, and pydefect 0.10.1 for the correction"}, "notes": ["Only the nearest neighbours are listed, so longer bonds may be left out.", "A shallow level's depth isn't the hybrid's own, since the model takes its mass and permittivity from the study in r²SCAN.", "The remaining notes are on the crystal's structure and ground state.", "The gap in r²SCAN is typically 20 to 30% too narrow, by our tests."], "caution": "Some of these results are doubtful; see the notes after them.", "structure": {"cell": {"a": 13.464, "b": 4.078, "c": 7.037, "beta": 100.39}, "sites": [["Zn", "2a", 0, 0, 0], ["Zn", "2a", 0.2278, 0, 0.748], ["Zn", "2a", 0.4718, 0, 0.4433], ["Zn", "2a", 0.7437, 0, 0.2031], ["Te", "2a", 0.4256, 0, 0.7915], ["Te", "2a", 0.6692, 0, 0.5256], ["S", "2a", 0.1784, 0, 0.0482], ["S", "2a", 0.921, 0, 0.275]], "relaxed_in": "r²SCAN", "starting_structure": "a calculated one from the Alexandria database"}, "values": {"host_band_gap_eV": 2.1, "stable_charges": [0, -1], "transition_levels": [{"charges": "0/-1", "above_valence_band_eV": 0.05, "below_conduction_band_eV": 2.06, "kind": "shallow acceptor"}]}, "ground_state": {"method": "r²SCAN", "program": "our DFT code", "energy_above_hull_meV_per_atom": 50, "magnetic_order": "none"}, "notes_on_the_results": {"notes": ["Charges from +1 to −1 were calculated, in a supercell of 48 atoms whose images lie 10.7 Å apart. There, at one mean-value k-point, away from Γ, VASP relaxed ten defect structures with PBEsol, and then, with r²SCAN, the best at each charge that the defect held. A relaxation stops, often at its first step in the second functional, once it is predicted to gain under 4 meV more in the first or 8 meV in the second, and that gain is counted. One that runs out of steps may have up to 50 meV left. The size correction (after Kumagai and Oba) uses a static permittivity of 9.8 to 10.2 by axis. Of two sites it is on the one that is lowest at a charge of −1, by 0.01 eV in PBEsol. Its other charges were started only there, and on another site its levels may differ.", "VASP then ran HSE06 on two of the defect's structures and on the perfect cell, with the atoms held. Those are the states that were stable in r²SCAN or might become so, and the hybrid hasn't tested any other charge. The valence-band top is the perfect cell's highest level, moved by r²SCAN's step from its k-point to the true top, and the gap of 2.1 eV is HSE06's by our DFT code. These values leave out spin–orbit coupling, which narrows the ground state's gap by 0.10 eV.", "As the Fermi level rises through the gap, the defect's charge goes from 0 to −1. (0/−1) is shallow: no deeper state of its hole was found, and a hydrogen-like model with a calculated band mass of 0.34 free-electron masses binds it by roughly 0.046 eV. No positive state was found to be stable in the gap.", "Counting from the valence-band top, the study from r²SCAN's energies, in the same gap, has (0/−1) shallow, about 0.046 eV from the valence-band top by a hydrogen-like model.", "At a charge of −1, it has 4 Zn at 1.99 Å, where Te had 4 Zn at 2.60 to 2.63 Å.", "In HSE06 some of the charge is in a band at a charge of 0, so that state is left out.", "These further numbers aren't settled. A state at a charge of 0 isn't counted, since some of the charge is in a band. If it is counted, then by HSE06's own states, at 0 and −1, (0/−1) lies 0.15 eV inside the valence band. The energy of so spread a hole depends on the cell. At its one k-point, the perfect crystal's highest filled level lies 0.42 eV below the valence-band top, and the hole gains up to 0.11 eV by exchange with itself."], "on_the_method": {"known_error": "Only two deep acceptors' levels were checked, which were 0.06 and 0.13 eV deeper than measured."}}, "run_times": {"this_property": ["Our DFT code, r²SCAN single point (8 atoms, 60 k-points): 5 s on 4 vCPUs (Intel Xeon 6975P-C).", "Our DFT code, HSE06 single point with band energies (8 atoms, 64 k-points, bands at 1 k-point): 79 s on 16 vCPUs (AMD EPYC).", "Our DFT code, r²SCAN single point with band energies (8 atoms, 96 k-points, bands at 4 k-points): 18 s on 4 vCPUs (Intel Xeon Platinum 8488C).", "Our DFT code, r²SCAN DFPT Γ-point phonons, permittivity and Born charges with their ground state (8 atoms, 80 k-points, 640-point k-mesh for the density and further k-points of its own for the field's response): 95 s on 16 vCPUs (AMD EPYC).", "pydefect, finite-size charge corrections, 10 runs: 2 to 3 s each on 4 vCPUs (AMD EPYC), summing to 23 s.", "Its runs, timed or not, include those on the perfect crystal, and the semilocal search for the defect's structures."]}}